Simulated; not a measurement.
{"material": "amorphous SiO₂/largely crystalline HfO₂ with an oxide layer of Pb", "family": "dipole layers between amorphous silica and largely crystalline hafnia", "design": {"dopant": "Pb", "codopant": null, "share": 50}, "added_cations_1e14_per_cm2": {"Pb": 7.26}, "method": "Learned potentials made this structure. NEP89 quenched the two films, and PET-MAD relaxed them, and then, with every mass set to 25 u, melted the middle of the stack at 5000 K, held it at 3200 K for 4.5 ps, cooled it to 1400 K in 9 ps and then to 100 K, and relaxed it. r²SCAN at 500 eV (PAW, Γ point, dipole correction) then relaxed it for up to 12 steps, towards 0.12 eV/Å. Atoms tagged 0 stayed where the potentials put them, and those tagged 2 moved as one body. The undoped stacks' and crystalline oxides' values were calculated beforehand in the DFT code, with the same PAW files. A threshold shift is the vacuum step of a blank, which is the same stack with a layer of HfO₂, less this stack's.", "check_against_measurements": "This method missed its check: for six elements, differences between mean shifts were 0.32 V off, where 0.25 was allowed and predicting no change gives 0.44. That supports a large change's direction, and not its size. The other quantities are unchecked. No measured shift was compared for Pb.", "limits": "There is no silicon channel, gate metal or fixed charge, and the layer was put at the interface by hand. The potentials have no explicit long-range electrostatics. PET-MAD's energies favour large dipoles more than r²SCAN's do, so it probably exaggerates differences between layers. The slab's free faces can set its gap. The melt's height is fixed by an assumed volume for each oxide, which the added thickness mostly repeats.", "note": "This is one small glass. Its step scatters from glass to glass by 0.6 to 1.2 V, depending on the layer, so only the mean of many is a prediction. A state's shares are as the DFT code divides it among the atoms, and another division would give other shares.", "zero_of_the_shifts": "The blank only adds HfO₂ to HfO₂, which should shift nothing, yet its vacuum step lies 0.26 ± 0.05 V from that of the stack with no layer, for an unknown cause. So the zero of these shifts is unsure by about that much, and those from the blank were mostly more negative than the measured ones.", "threshold_shift_of_all_cells_V": {"mean": -0.876, "standard_error": 0.071, "cells": 128, "mean_from_the_stack_with_no_layer": -0.611}, "r2SCAN": {"vacuum_step_hafnia_less_silica_eV": 0.088, "slab_gap_eV": 3.03, "highest_filled_state_shares": {"O": 0.77, "Si": 0.0, "Hf": 0.04, "Pb": 0.19}, "lowest_empty_state_shares": {"O": 0.41, "Si": 0.02, "Hf": 0.01, "Pb": 0.56}, "threshold_shift_V": -1.613, "largest_force_left_eV_per_angstrom": 0.186, "dopants": {"Pb": {"effective_coordination_number": 3.36, "oxygen_bond_angstrom": 2.349, "share_of_its_oxygens_on_Si": 0.24, "share_of_its_oxygens_on_Hf": 0.86}}, "Si_O_Si_bridges": 44, "oxygens_on_one_Si": 8, "O_O_bonds": 0}, "structure_from_the_learned_potentials": {"cell_angstrom": [10.5, 10.5, 30.0], "elements": "O Si Si O O O Si O O O O Si O Si Si O Si Si O O O Si Si O O O O O O O O O Si O O O Si Si O O O Si O O O O Si O Si O Si O O O O Si O O Si Si O O Si Si O O Si O Si O O O Hf O O Hf O O Hf O O O Hf Hf Hf O O Hf O O Hf O O Hf O O O Hf O O O O O O Hf Hf O O O O O O O O O O O Hf Hf O O O O O O Hf Hf O O Hf O O Hf Hf Hf O O O O Hf O Hf Hf Hf O Pb Pb Pb Pb O O O Pb Pb Pb O O Pb O O", "tags": "1101111001111010111110111011011110010100000000110000011001111100100100001221221122211221221112221111111221112112122212211121221222112222211112211111111111111111", "positions_angstrom": [[1.368, 2.492, 9.893], [1.492, 7.823, 9.429], [0.545, 3.571, 9.011], [10.43, 2.627, 12.197], [10.431, 4.51, 10.205], [7.74, 2.571, 12.197], [4.085, 2.571, 12.815], [4.433, 6.752, 5.424], [5.133, 9.379, 5.92], [9.122, 0.973, 10.704], [4.86, 5.511, 9.663], [9.963, 6.017, 10.448], [9.137, 0.684, 13.494], [8.955, 9.348, 7.061], [4.511, 9.938, 12.274], [5.259, 4.156, 5.48], [9.814, 7.275, 17.215], [9.571, 8.178, 12.266], [0.398, 8.926, 12.971], [6.229, 1.596, 10.19], [10.168, 6.648, 11.911], [8.358, 6.497, 8.314], [1.596, 9.569, 12.054], [5.192, 3.264, 11.867], [2.597, 2.928, 12.234], [4.256, 7.725, 7.862], [8.469, 6.336, 9.941], [0.493, 8.351, 17.661], [6.817, 6.023, 8.238], [4.412, 0.969, 12.822], [8.269, 8.01, 13.147], [5.621, 9.01, 12.919], [5.868, 0.134, 9.64], [9.848, 2.943, 8.037], [9.446, 10.3, 8.275], [3.061, 9.22, 12.662], [4.066, 5.213, 5.858], [1.326, 2.207, 11.512], [5.896, 3.523, 7.891], [5.955, 1.586, 5.965], [10.474, 4.151, 5.748], [6.244, 3.152, 6.345], [1.408, 8.662, 8.098], [2.59, 8.597, 5.857], [10.284, 9.016, 6.135], [8.441, 7.936, 7.635], [6.563, 2.852, 11.132], [7.249, 9.78, 9.714], [6.064, 0.06, 6.579], [7.864, 3.404, 6.158], [1.165, 8.214, 6.565], [2.559, 4.74, 5.411], [1.379, 4.453, 7.914], [9.379, 8.919, 10.803], [1.505, 0.627, 11.78], [1.242, 4.994, 6.362], [0.971, 6.608, 6.394], [2.667, 6.725, 9.616], [9.102, 1.636, 12.24], [8.842, 10.138, 9.849], [4.724, 9.996, 10.624], [6.972, 4.094, 10.177], [9.262, 3.897, 6.822], [3.867, 6.323, 8.651], [1.578, 8.809, 10.651], [5.434, 0.229, 8.078], [4.122, 8.143, 6.264], [0.208, 6.897, 9.326], [6.134, 4.733, 8.952], [9.126, 5.378, 7.464], [7.634, 10.082, 6.422], [3.843, 5.244, 7.457], [4.59, 5.094, 15.222], [5.531, 7.774, 22.773], [5.529, 10.497, 22.579], [5.566, 0.582, 20.333], [9.03, 7.773, 22.771], [7.282, 5.287, 24.534], [3.504, 10.236, 17.236], [7.333, 1.44, 21.041], [9.033, 10.496, 22.58], [0.28, 2.846, 24.584], [9.03, 3.994, 24.161], [9.216, 5.699, 20.358], [1.979, 1.506, 19.907], [3.779, 5.288, 24.534], [9.028, 2.522, 22.771], [6.278, 4.21, 20.662], [3.779, 8.096, 24.586], [7.28, 2.846, 24.589], [8.671, 10.362, 20.467], [2.134, 10.096, 19.204], [4.94, 0.097, 15.938], [9.032, 9.243, 24.163], [0.281, 8.095, 24.586], [0.281, 0.038, 24.536], [8.969, 3.249, 17.198], [2.04, 5.273, 20.448], [7.24, 6.216, 20.926], [3.253, 8.262, 16.972], [6.925, 9.439, 20.378], [3.745, 1.21, 20.97], [0.452, 6.667, 20.958], [0.279, 5.288, 24.534], [2.031, 3.993, 24.16], [2.183, 6.629, 16.831], [2.873, 3.577, 19.788], [8.085, 3.995, 19.871], [7.28, 0.036, 24.536], [5.594, 2.576, 19.566], [5.593, 3.622, 16.56], [9.032, 5.247, 22.576], [3.655, 6.472, 20.976], [2.031, 10.496, 22.579], [5.531, 5.248, 22.578], [5.531, 2.522, 22.774], [0.139, 4.301, 19.989], [5.531, 3.994, 24.161], [7.28, 6.658, 23.06], [0.86, 2.13, 18.321], [9.988, 8.939, 20.222], [1.982, 6.542, 18.88], [2.031, 2.522, 22.771], [2.818, 6.128, 14.911], [3.78, 2.846, 24.587], [3.78, 1.407, 23.062], [4.328, 3.531, 18.247], [7.281, 8.095, 24.588], [2.029, 5.247, 22.578], [2.03, 9.243, 24.162], [0.217, 1.4, 20.84], [5.462, 5.088, 19.153], [0.279, 6.658, 23.06], [5.531, 9.244, 24.163], [0.279, 1.407, 23.061], [2.03, 7.774, 22.77], [3.78, 0.037, 24.537], [4.277, 3.141, 14.308], [4.857, 10.121, 18.774], [1.162, 8.393, 19.542], [3.392, 4.958, 17.033], [7.279, 1.408, 23.062], [3.78, 6.658, 23.06], [9.53, 2.652, 18.944], [3.372, 1.842, 17.74], [5.473, 7.553, 19.747], [1.597, 2.476, 16.286], [6.401, 7.088, 11.992], [6.154, 1.743, 15.309], [5.962, 6.366, 15.744], [1.759, 0.276, 16.048], [4.881, 5.846, 13.256], [2.831, 6.404, 12.767], [6.647, 8.45, 15.329], [7.531, 4.938, 17.204], [9.17, 6.585, 18.562], [8.76, 0.846, 18.784], [10.109, 10.159, 15.494], [8.742, 8.054, 16.321], [0.241, 6.206, 16.411]]}, "structure_after_r2SCAN": {"cell_angstrom": [10.5, 10.5, 30.0], "elements": "O Si Si O O O Si O O O O Si O Si Si O Si Si O O O Si Si O O O O O O O O O Si O O O Si Si O O O Si O O O O Si O Si O Si O O O O Si O O Si Si O O Si Si O O Si O Si O O O Hf O O Hf O O Hf O O O Hf Hf Hf O O Hf O O Hf O O Hf O O O Hf O O O O O O Hf Hf O O O O O O O O O O O Hf Hf O O O O O O Hf Hf O O Hf O O Hf Hf Hf O O O O Hf O Hf Hf Hf O Pb Pb Pb Pb O O O Pb Pb Pb O O Pb O O", "tags": "1101111001111010111110111011011110010100000000110000011001111100100100001221221122211221221112221111111221112112122212211121221222112222211112211111111111111111", "positions_angstrom": [[1.395, 2.53, 9.912], [1.517, 7.838, 9.435], [0.545, 3.571, 9.011], [10.476, 2.563, 12.241], [10.416, 4.516, 10.194], [7.793, 2.668, 12.132], [4.167, 2.714, 12.806], [4.433, 6.752, 5.424], [5.133, 9.379, 5.92], [9.161, 1.008, 10.67], [4.858, 5.503, 9.653], [9.999, 6.038, 10.442], [8.913, 0.664, 13.438], [8.955, 9.348, 7.061], [4.607, 10.099, 12.308], [5.259, 4.156, 5.48], [10.433, 7.961, 17.001], [9.724, 8.243, 12.239], [0.527, 8.98, 12.914], [6.388, 1.656, 10.073], [10.266, 6.69, 11.882], [8.358, 6.497, 8.314], [1.737, 9.604, 12.036], [5.195, 3.266, 11.687], [2.633, 3.012, 12.269], [4.256, 7.725, 7.862], [8.505, 6.371, 9.936], [0.995, 9.118, 17.554], [6.817, 6.023, 8.238], [4.434, 1.106, 12.88], [8.387, 8.044, 13.07], [5.808, 9.253, 12.897], [5.927, 0.191, 9.63], [9.848, 2.943, 8.037], [9.446, 10.3, 8.275], [3.206, 9.278, 12.642], [4.066, 5.213, 5.858], [1.389, 2.232, 11.538], [5.896, 3.523, 7.891], [5.955, 1.586, 5.965], [10.474, 4.151, 5.748], [6.244, 3.152, 6.345], [1.408, 8.662, 8.098], [2.59, 8.597, 5.857], [10.284, 9.016, 6.135], [8.441, 7.936, 7.635], [6.626, 2.9, 11.057], [7.28, 9.787, 9.722], [6.064, 0.06, 6.579], [7.864, 3.404, 6.158], [1.165, 8.214, 6.565], [2.559, 4.74, 5.411], [1.379, 4.453, 7.914], [9.475, 8.947, 10.761], [1.655, 0.659, 11.734], [1.242, 4.994, 6.362], [0.971, 6.608, 6.394], [2.671, 6.714, 9.608], [9.093, 1.632, 12.224], [8.877, 10.159, 9.848], [4.778, 10.152, 10.647], [7.05, 4.15, 10.129], [9.262, 3.897, 6.822], [3.867, 6.323, 8.651], [1.714, 8.834, 10.631], [5.434, 0.229, 8.078], [4.122, 8.143, 6.264], [0.242, 6.902, 9.31], [6.134, 4.733, 8.952], [9.126, 5.378, 7.464], [7.634, 10.082, 6.422], [3.843, 5.244, 7.457], [5.162, 5.516, 14.98], [6.196, 8.534, 22.513], [6.195, 11.258, 22.319], [6.251, 1.276, 20.117], [9.696, 8.534, 22.511], [7.948, 6.048, 24.274], [4.094, 10.833, 17.099], [8.083, 2.124, 20.74], [9.698, 11.257, 22.32], [0.945, 3.607, 24.324], [9.696, 4.755, 23.901], [9.856, 6.382, 20.125], [2.682, 2.185, 19.677], [4.445, 6.048, 24.274], [9.694, 3.283, 22.511], [6.914, 4.97, 20.429], [4.445, 8.856, 24.326], [7.946, 3.606, 24.329], [9.358, 10.973, 20.269], [2.788, 10.746, 19.037], [5.483, 0.692, 15.76], [9.697, 10.004, 23.903], [0.946, 8.856, 24.326], [0.947, 0.799, 24.276], [9.633, 3.807, 17.085], [2.678, 5.947, 20.207], [7.896, 6.922, 20.672], [3.882, 8.843, 16.859], [7.61, 10.101, 20.153], [4.438, 1.936, 20.729], [1.106, 7.349, 20.709], [0.945, 6.049, 24.274], [2.697, 4.754, 23.901], [2.856, 7.207, 16.585], [3.541, 4.267, 19.586], [8.72, 4.704, 19.63], [7.946, 0.797, 24.276], [6.294, 3.259, 19.352], [6.181, 4.132, 16.313], [9.698, 6.008, 22.317], [4.239, 7.3, 20.676], [2.697, 11.257, 22.319], [6.197, 6.008, 22.318], [6.197, 3.283, 22.514], [0.782, 4.965, 19.824], [6.197, 4.755, 23.901], [7.946, 7.419, 22.8], [1.505, 2.883, 18.149], [10.74, 9.617, 20.131], [2.508, 7.141, 18.598], [2.697, 3.283, 22.511], [3.426, 6.652, 14.692], [4.446, 3.607, 24.327], [4.446, 2.168, 22.802], [4.993, 4.142, 18.047], [7.947, 8.856, 24.328], [2.695, 6.008, 22.318], [2.696, 10.004, 23.902], [0.858, 2.137, 20.584], [6.048, 5.761, 18.923], [0.945, 7.418, 22.8], [6.197, 10.005, 23.903], [0.945, 2.168, 22.801], [2.696, 8.535, 22.51], [4.446, 0.798, 24.277], [4.498, 3.467, 14.189], [5.496, 10.72, 18.64], [1.867, 9.019, 19.381], [4.022, 5.532, 16.827], [7.945, 2.169, 22.802], [4.446, 7.419, 22.8], [10.197, 3.295, 18.88], [3.996, 2.432, 17.695], [6.097, 8.312, 19.413], [2.256, 3.084, 16.086], [6.527, 7.391, 11.779], [6.742, 2.207, 15.023], [6.58, 6.77, 15.264], [2.33, 0.884, 16.121], [5.222, 5.949, 12.937], [3.089, 6.338, 12.614], [7.265, 8.963, 14.991], [8.199, 5.454, 16.922], [9.785, 7.187, 18.291], [9.618, 1.35, 18.496], [10.478, 11.023, 16.385], [9.349, 8.793, 16.17], [0.891, 6.969, 16.152]]}, "run_times": ["melt and quench of 2 cells with the learned potential PET-MAD, 64 runs (160 atoms): 1,930 to 5,071 s each on 4 vCPUs (AMD EPYC, Intel Xeon).", "r²SCAN relaxation, 128 runs (160 atoms): 90 to 915 s each on 16 vCPUs (AMD EPYC, Intel Xeon).", "HSE06 single point, 4 runs (160 atoms): 415 to 471 s each on 16 vCPUs (AMD EPYC)."]}